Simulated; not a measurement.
{"formula": "CdNpCl6", "space_group": "C2/m", "property": "altermagnetism and spin splitting", "method": {"name": "r²SCAN+rVV10", "program": "dft", "known_error": "Its classing of a given order agreed with a second analysis for all 137 antiferromagnets in our tests, so it is as sure as the calculated order and structure."}, "notes": ["In the calculated order, spins are opposed in half of the Np–Np pairs at 6.37 Å and in half at 6.49 Å. The real crystal's pattern can be another.", "The values leave out spin–orbit coupling.", "The remaining notes are on the crystal's structure and ground state.", "A partly filled 5f shell has several states in r²SCAN, and a calculation can end in one that is up to 0.1 eV per atom above the lowest, with another gap and another ranking of the magnetic orders.", "The moments on neptunium are the spins alone, without the orbital moment, which opposes the spin and is usually as large or larger. The real moments on neptunium, and their order, may be quite different, or they may vanish.", "r²SCAN puts the filled 5f levels of neptunium too high and the empty ones too low, so the real gap may be much wider than r²SCAN's, as it was by 1.5 to 2 eV in our tests of three dioxides.", "With spin–orbit coupling a gap in r²SCAN+rVV10 is usually too narrow, so it needn't be nearer the real one than the gap without.", "r²SCAN+rVV10 can choose the wrong magnetic order, or give one to a crystal that really has none."], "values": {"is_altermagnet": false, "largest_spin_moment_within_a_sphere_μB": 2.85}, "structure": {"cell": {"a": 6.488, "b": 10.974, "c": 6.484, "beta": 107.95}, "sites": [["Cd", "2a", 0, 0, 0], ["Np", "2d", 0, 0.5, 0.5], ["Cl", "4i", 0.2526, 0, 0.7453], ["Cl", "8j", 0.2495, 0.1638, 0.2479]], "relaxed_in": "r²SCAN+rVV10", "starting_structure": "a calculated one from the Alexandria database"}, "ground_state": {"method": "r²SCAN+rVV10", "program": "dft", "energy_above_hull_meV_per_atom": 27, "magnetic_order": "antiferromagnetic"}, "notes_on_the_results": {"notes": ["It isn't an altermagnet, since a translation takes one spin's atoms to the other's, which makes the two spins' bands the same at every k-point. None of the orders that were searched is one."]}}